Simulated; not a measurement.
{"formula": "Rh10As4P", "space_group": "R-3m", "property": "Bader charges", "method": {"name": "r²SCAN, with Bader's analysis of the density", "program": "our DFT code", "known_error": "In our tests on over 100 crystals, our DFT code's and VASP's mean charges of an element differed by 0.01 e in the median, and by about 0.3 e at most, in perchlorates, where our DFT code's match a calculation with all the electrons."}, "notes": ["Sites are numbered by element in the order of the structure's list, and are given only where an element's atoms differ by 0.05 e or more.", "A Bader charge is not an oxidation state: in a salt it's usually smaller, and in an alloy it also counts how the atoms share the space.", "Our own script averages the atoms' charges, and gives any maximum of the density on a bond between two like atoms of a non-metal or metalloid to those atoms.", "Electrons between the atoms, as in an electride, count as an atom's unless the density has a maximum there."], "values": {"mean_charges_e": {"Rh": -0.09, "As": 0.22, "P": 0.06}, "charges_of_unlike_sites_e": {"Rh1": -0.09, "Rh2": -0.11, "Rh3": -0.12, "Rh4": -0.04, "Rh5": -0.11}, "mean_basin_volumes_Å3": {"Rh": 16.1, "As": 13.2, "P": 11.9}}, "structure": {"cell": {"a": 3.999, "c": 48.976}, "sites": [["Rh", "6c", 0, 0, 0.0476], ["Rh", "6c", 0, 0, 0.1499], ["Rh", "6c", 0, 0, 0.2513], ["Rh", "6c", 0, 0, 0.3484], ["Rh", "6c", 0, 0, 0.4492], ["As", "6c", 0, 0, 0.2005], ["As", "6c", 0, 0, 0.3987], ["P", "3a", 0, 0, 0]], "relaxed_in": "r²SCAN", "starting_structure": "a calculated one from the Materials Project"}, "ground_state": {"method": "r²SCAN", "program": "our DFT code", "energy_above_hull_meV_per_atom": 5, "magnetic_order": "none"}, "run_times": {"this_property": ["Our DFT code, r²SCAN single point with Bader charges (15 atoms, 400 k-points): 54 s on 4 vCPUs (AMD EPYC)."]}}